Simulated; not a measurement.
{"formula": "FeNbO4", "space_group": "Pnc2", "property": "orbital make-up of the electronic states", "method": {"name": "r²SCAN+U (U = 2.5 eV on Fe), with Löwdin's projections of the states", "program": "our DFT code", "known_error": "In our tests on eleven compounds of Cr to Ni, VASP's U, which acts on other orbitals than our DFT code's, gave the d states 1 to 9 points more of the valence edge, in one made the lowest empty state another band's, and moved the d states' centre up by up to 0.4 eV and the anion's p down by up to 0.6 in the five where those were compared, while another choice of orbitals often changes a share by 10 to 60% of itself."}, "notes": ["Our DFT code projects the states on free atoms' orbitals, made orthogonal by Löwdin's method, and our own script averages over energy, so counts and shares are approximate.", "A shell's centre is the mean energy of the middle 80% of its filled states, over all its element's atoms, and its marks are the means around their 10% and 90% points. Its count includes its share of the bonds, so a formally empty shell has one too.", "What a shell has below the lowest energy that is counted, as in the 2s bands of N, O and F, is left out, so its count can be short.", "Energies are from the valence-band top, and states are counted down to −12 eV. A shell may have gaps between its marks, so its centre is a mean and needn't be a level. Weight in a distant band can pull a mark far out, and the centre too.", "The U lowers the filled states of the shell that it acts on and raises the empty ones, so these figures depend on its size.", "The shares of the highest filled and the lowest empty state are means over any states that are degenerate with them. Those within 0.3 eV can differ, since a flatter band nearby can outweigh that state.", "The rest of the states lies in shells that aren't named, such as most elements' outer s, or in no orbital, as between the atoms. Most metals' empty p shells aren't projected on, so their neighbours' counts and shares take in part of that weight.", "The remaining notes are on the crystal's structure and ground state.", "In our tests on oxides, the gap in r²SCAN with a U missed measured ones by 0.5 eV on average, and was about as often too wide as too narrow.", "r²SCAN+U can choose the wrong magnetic order, or give one to a crystal that really has none."], "caution": "The crystal's structure or ground state is in some doubt; see the notes after the results.", "structure": {"cell": {"a": 4.978, "b": 4.686, "c": 5.634}, "sites": [["Fe", "2a", 0, 0, 0], ["Nb", "2b", 0.5, 0, 0.3589], ["O", "4c", 0.1803, 0.2245, 0.2795], ["O", "4c", 0.332, 0.7293, 0.5554]], "relaxed_in": "r²SCAN+U (U = 2.5 eV on Fe)", "starting_structure": "a calculated one from the Alexandria database"}, "values": {"filled_shells": {"Fe 3d": {"electrons_per_atom": 5.6, "centre_eV": -5.68, "lower_mark_eV": -6.8, "upper_mark_eV": -1.8}, "Nb 4d": {"electrons_per_atom": 2.5, "centre_eV": -4.01, "lower_mark_eV": -5.9, "upper_mark_eV": -1.6}, "O 2p": {"electrons_per_atom": 5.0, "centre_eV": -2.69, "lower_mark_eV": -5.4, "upper_mark_eV": -0.6}}, "shares_within_0.3_eV_of_the_valence_band_top_percent": {"O 2p": 84, "Fe 3d": 12, "Nb 4d": 2, "the rest": 3}, "shares_within_0.3_eV_of_the_conduction_band_bottom_percent": {"Fe 3d": 82, "Nb 4d": 11, "O 2p": 6, "the rest": 2}, "shares_of_the_highest_filled_state_percent": {"O 2p": 87, "Fe 3d": 10, "the rest": 2}, "shares_of_the_lowest_empty_state_percent": {"Fe 3d": 76, "Nb 4d": 21, "O 2p": 2, "the rest": 1}}, "ground_state": {"method": "r²SCAN+U", "program": "our DFT code", "energy_above_hull_meV_per_atom": 12, "magnetic_order": "antiferromagnetic"}, "notes_on_the_results": {"notes": ["The remaining notes are on the crystal's structure and ground state.", "The crystal lies 12 meV per atom above another structure of this formula, a measured one (COD 2002235) in space group P2/c."]}, "run_times": {"this_property": ["Our DFT code, r²SCAN+U single point with density of states (12 atoms, 150 k-points, 1,320-point k-mesh for the density of states, spin-polarised): 74 s on 16 vCPUs (AMD EPYC)."]}}